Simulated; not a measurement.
{"reaction": "InH2(NCO) → InH + HNCO", "what": "Reductive elimination of H–NCO from dihydrido(isocyanato)indium, in the gas", "ligands": {"NCO": "isocyanato"}, "about": "Each species is calculated as one uncharged molecule in vacuum, in its lowest form found, whatever its form in a real solid, liquid or vapour. Molecules are chosen to fill series, and some have never been made.", "series": ["Reductive elimination of H–NCO from MH2(NCO), in the gas", "Reductive elimination of H–X from InH2X, in the gas"], "method": {"program": "Our DFT code, in Gaussian basis sets, with all electrons and scalar relativity (X2C).", "structures": "Shapes, conformers and spins were searched with the learned potential OrbMol-v2. The lowest few of each spin were then relaxed in PBE0-D3(BJ), which also gave the harmonic vibrations. That used x2c-TZVPPall on C and H, and the energies' basis on other atoms.", "energies": "Single points on those structures, each with a search for lower electronic states, in x2c-TZVPPall (quadruple zeta from K on) with added diffuse functions, and with no counterpoise correction. Open shells are unrestricted, and so is a singlet where that lowers it. Each species has the spin that is lowest in ωB97M-V, which is the main method. ωB97M(2) is a double hybrid.", "CCSD(T)": "On restricted Hartree–Fock orbitals, in x2c-TZVPPall, plus MP2's change on going to x2c-QZVPPall with added diffuse functions. Hf to Hg instead have cc-pwCVTZ-PP and cc-pwCVQZ-PP, with core potentials. The valence is correlated, with any shells just under it, and the rest is frozen. It isn't extrapolated to a complete basis.", "ωB97M-V in PySCF": "A repeat in a second code, PySCF, on the same structures, in def2-TZVPPD, which has core potentials beyond Kr and otherwise no relativity.", "thermal_terms": "An ideal gas at 1 bar, of rigid rotors with PBE0-D3(BJ)'s unscaled harmonic vibrations. The entropy of modes under about 100 cm⁻¹ is damped by Grimme's formula. Only one conformer counts, so entropies and free energies of floppy molecules are rough. All the methods share these terms, and the spin–orbit shift.", "charges_and_bond_orders": "Intrinsic charges and spin populations come from our DFT code's own form of intrinsic atomic orbitals, and bond orders are Wiberg–Mayer indices in similar orbitals.", "spin_orbit_coupling": "Its shift is that of self-consistent two-component PBE0, in a triple-zeta basis with spin–orbit core potentials on heavy atoms. A light degenerate radical has its first-order lowering instead, and a free F, Cl or Br atom has its hydride's shift plus that lowering (an atom's from our DFT code's built-in PBE atom)."}, "check_against_measurements": "This reaction counts as unchecked, as the check had too few cases like it. On 16 measured enthalpies of reductive elimination (of H2, CH4, SiH4 or a halogen, mostly from groups 13 and 14), ωB97M-V is off by a mean of 11 kJ/mol (3.7%), and passes the marks that were set beforehand.", "check_of_the_search": "Of 139 random reactions that were searched again, with 2.5 times the effort and other random starts, 0 of 263 species and 2 of 32 saddles came out over 4 kJ/mol lower. The largest fall in a barrier was 41 kJ/mol (13%). The reaction enthalpies moved by a mean of 0.1 kJ/mol (0.04%). That leaves out 1 whose repeat hadn't ended.", "products_less_reactants": {"enthalpy_at_298_K_kJ_per_mol": {"ωB97M-V": 80.7, "PBE0-D3(BJ)": 76.4, "r²SCAN-D4": 85.9, "ωB97M(2)": 80.6, "CCSD(T)": 69.4, "ωB97M-V in PySCF": 77.8}, "agreement": "The 6 values agree on its sign. They span 17 kJ/mol, or 20% of ωB97M-V's.", "its_parts_kJ_per_mol": {"ωB97M-V electronic energy": 78.5, "spin–orbit shift": -0.1, "PBE0-D3(BJ) zero-point energy": -0.1, "heating to 298 K": 2.4}, "PBE0-D3(BJ)_entropy_at_298_K_J_per_mol_K": 124, "ωB97M-V_Gibbs_energy_at_1_bar_kJ_per_mol": {"298 K": 44, "500 K": 18, "700 K": -8}, "D3(BJ)_dispersion's_part_of_PBE0's_value_kJ_per_mol": 4.3}, "barrier": {"path": "One step, in the reactant's spin, in which a hydrogen moves from the centre to the ligand, which leaves. No other mechanism was searched, and one may be faster.", "search": "It's the lowest found in 16 tries with the learned potential OrbMol-v2, refined in PBE0-D3(BJ). It was followed downhill to both sides in PBE0-D3(BJ) too.", "check_against_measurements": "This reaction counts as unchecked, as the check had too few cases like it. A check on 9 measured activation energies (of β-hydride elimination from alkyls of B, Al and Ga, and of the decay of SiH4, Si2H6 and GeH4) missed its marks, as only 5 gave a saddle in PBE0. With ωB97M-V added for such saddles, 9 of the same cases give one, and ωB97M-V is off by a mean of 10 kJ/mol (6.3%), and most on Si2H6, whose saddle lies under its products. Its changes between like molecules are 83% off, and too few are clear for a verdict.", "from_the_separate_reactants_to_the_saddle_without_tunnelling": {"enthalpy_at_298_K_kJ_per_mol": {"ωB97M-V": 207.7, "PBE0-D3(BJ)": 185.4, "r²SCAN-D4": 176.2, "ωB97M(2)": 207.6, "CCSD(T)": 197.2, "ωB97M-V in PySCF": 206.5}, "agreement": "The 6 values agree on its sign. They span 31 kJ/mol, or 15% of ωB97M-V's.", "its_parts_kJ_per_mol": {"ωB97M-V electronic energy": 214.2, "spin–orbit shift": 0.0, "PBE0-D3(BJ) zero-point energy": -6.0, "heating to 298 K": -0.5}, "PBE0-D3(BJ)_entropy_at_298_K_J_per_mol_K": 5, "ωB97M-V_Gibbs_energy_at_1_bar_kJ_per_mol": {"298 K": 206, "500 K": 205, "700 K": 204}, "D3(BJ)_dispersion's_part_of_PBE0's_value_kJ_per_mol": -0.2}, "saddle_in_PBE0-D3(BJ)": {"imaginary_wavenumber_cm⁻¹": 1253, "breaking": [{"bond": "In–H", "length_Å": 1.764, "order": 0.68}, {"bond": "In–N", "length_Å": 2.351, "order": 0.5}], "forming": [{"bond": "N–H", "length_Å": 1.526, "order": 0.24}], "moving_hydrogen's_intrinsic_charge_e": 0.12, "centre's_intrinsic_charge_e": 0.56, "atoms_Å": "In 0.000 0.000 0.000; H -1.707 0.322 0.307; H 1.636 -0.234 0.510; O -3.218 -0.669 3.006; C -2.342 -0.156 2.421; N -1.449 0.387 1.810"}}, "rates": {"method": "Transition-state theory for this one path, with no tunnelling or recrossing. It's capped where the step or its reverse would outrun the collisions of hard spheres 5 Å across. It's the forward rate alone, in the high-pressure limit, so a small molecule at a reactor's pressure can be far slower, and a surface far faster. The rates aren't checked against measurements, and an error of 10 kJ/mol changes one 8-fold at 300 °C. The methods share their entropies, whose error can be tenfold too, and isn't in the spread.", "200 °C": {"log10_of_the_rate_per_s": {"ωB97M-V": -9.7, "PBE0-D3(BJ)": -7.2, "r²SCAN-D4": -6.2, "ωB97M(2)": -9.6, "CCSD(T)": -8.5}, "spread_across_methods_in_powers_of_ten": 3.5, "in_ωB97M-V": {"set_by": "the saddle", "ΔH_kJ_per_mol": 207, "log10_of_the_prefactor_of_exp(−ΔH/RT)_per_s": 13.2}}, "300 °C": {"log10_of_the_rate_per_s": {"ωB97M-V": -5.6, "PBE0-D3(BJ)": -3.5, "r²SCAN-D4": -2.7, "ωB97M(2)": -5.6, "CCSD(T)": -4.6}, "spread_across_methods_in_powers_of_ten": 2.9, "in_ωB97M-V": {"set_by": "the saddle", "ΔH_kJ_per_mol": 206, "log10_of_the_prefactor_of_exp(−ΔH/RT)_per_s": 13.2}}, "400 °C": {"log10_of_the_rate_per_s": {"ωB97M-V": -2.7, "PBE0-D3(BJ)": -1.0, "r²SCAN-D4": -0.3, "ωB97M(2)": -2.7, "CCSD(T)": -1.9}, "spread_across_methods_in_powers_of_ten": 2.4, "in_ωB97M-V": {"set_by": "the saddle", "ΔH_kJ_per_mol": 206, "log10_of_the_prefactor_of_exp(−ΔH/RT)_per_s": 13.3}}}, "species": [{"species": "InH2(NCO)", "name": "dihydrido(isocyanato)indium", "formula": "CH2InNO", "spin": "singlet", "starts_relaxed": {"by the learned potential": 24, "by DFT, until clearly higher": 3}, "in_PBE0-D3(BJ)": {"bonds_to_the_centre": [{"ligand": "H", "count": 2, "distances_Å": {"In–H": 1.702}, "bond_order": 0.93, "relaxed_force_constant_N_per_m": 207, "ligand's_intrinsic_charge_e": -0.17}, {"ligand": "NCO", "count": 1, "distances_Å": {"In–N": 2.048}, "bond_order": 0.73, "relaxed_force_constant_N_per_m": 225, "ligand's_intrinsic_charge_e": -0.52}], "angles_degrees": {"H–In–H": [136], "H–In–N": [111, 113]}, "centre's_charge_e": {"intrinsic": 0.85, "Bader": 1.32}, "dipole_moment_D": 3.95, "highest_filled_level_eV": -8.02, "orbital_gap_eV": 5.9, "zero_point_energy_kJ_per_mol": 65.4, "entropy_at_298_K_J_per_mol_K": 322, "strongest_harmonic_infrared_bands_[cm⁻¹,km/mol]": [[398, 116], [549, 112], [578, 116], [1894, 156], [2329, 1496]], "atoms_Å": "In 0.000 0.000 0.000; H -0.514 0.841 -1.387; H 1.458 -0.702 0.541; O -2.075 -1.101 3.469; C -1.779 -0.671 2.421; N -1.535 -0.209 1.340"}}, {"species": "InH", "name": "indium monohydride", "formula": "HIn", "spin": "singlet", "spins_tried": ["singlet", "triplet"], "starts_relaxed": {"by the learned potential": 14, "by DFT, until clearly higher": 2}, "in_PBE0-D3(BJ)": {"bonds_to_the_centre": [{"ligand": "H", "count": 1, "distances_Å": {"In–H": 1.851}, "bond_order": 0.94, "relaxed_force_constant_N_per_m": 124, "ligand's_intrinsic_charge_e": -0.24}], "centre's_charge_e": {"intrinsic": 0.24, "Bader": 0.5}, "dipole_moment_D": 0.8, "highest_filled_level_eV": -5.7, "orbital_gap_eV": 3.95, "zero_point_energy_kJ_per_mol": 8.7, "entropy_at_298_K_J_per_mol_K": 208, "strongest_harmonic_infrared_bands_[cm⁻¹,km/mol]": [[1454, 933]], "atoms_Å": "In 0.000 0.000 0.000; H -0.971 0.899 1.295"}}, {"species": "HNCO", "name": "isocyanic acid", "formula": "CHNO", "smiles": "N=C=O", "spin": "singlet"}], "run_times": ["search over shapes, conformers and spins, with the learned potential OrbMol-v2, 3 runs (2 to 6 atoms): 8 to 29 s each on 4 vCPUs (AMD EPYC).", "PBE0-D3(BJ) relaxations and vibrations, in our DFT code, 3 runs (2 to 6 atoms): 28 to 229 s each on 4 vCPUs (AMD EPYC).", "single points in four functionals, with PBE0's charges and bond orders, in our DFT code, 4 runs (2 to 6 atoms): 16 to 68 s each on 4 vCPUs (AMD EPYC).", "PBE0 single points without and with spin–orbit coupling, in our DFT code, 4 runs (2 to 6 atoms): 4 to 8 s each on 4 vCPUs (AMD EPYC).", "CCSD(T) in a triple-zeta basis, and MP2 in a quadruple-zeta one, in our DFT code, 2 runs (6 atoms): 20 s each on 8 vCPUs (AMD EPYC).", "CCSD(T) in a triple-zeta basis, and MP2 in a quadruple-zeta one, in our DFT code, 2 runs (2 to 4 atoms): 6 to 8 s each on 4 vCPUs (AMD EPYC).", "search for the saddle point, with the learned potential OrbMol-v2 (6 atoms): 63 s on 4 vCPUs (AMD EPYC).", "PBE0-D3(BJ) saddle search and vibrations, in our DFT code (6 atoms): 293 s on 4 vCPUs (AMD EPYC)."]}